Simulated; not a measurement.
{"formula": "Hg3CdS4", "space_group": "Pmn2_1", "property": "lattice thermal conductivity", "of": {"temperature_K": 600}, "method": {"name": "the phonons' Boltzmann equation with three-phonon, four-phonon and isotope scattering, and wave-like tunnelling between branches, on forces from r²SCAN+rVV10", "program": "The DFT code, phono3py 4.13 and FourPhonon 1.3, with our own scripts for the force constants", "known_error": "In our tests near 300 K, some in PBEsol, crystals that were too anharmonic for this method or had imaginary modes came out at 0.3 to 4 times the measured value."}, "notes": ["Hg and Cd are ordered here on sites with like surroundings, over which a real sample may mix them at random. The conductivity is the ordered model's. Scattering by disorder is left out, so the disordered alloy's may be several times lower, above all where it mixes unlike masses.", "An element's sites are numbered in the order in which the structure lists them.", "Wavevectors q are in the reciprocal axes of the conventional cell.", "The values leave out spin–orbit coupling."], "caution": "Some of these results are doubtful; see the notes after them.", "structure": {"cell": {"a": 8.323, "b": 7.209, "c": 6.791}, "sites": [["Hg", "2a", 0, 0.1672, 0], ["Hg", "4b", 0.2497, 0.3333, 0.4999], ["Cd", "2a", 0, 0.8327, 0.4997], ["S", "2a", 0, 0.1641, 0.6231], ["S", "2a", 0, 0.8332, 0.1262], ["S", "4b", 0.2486, 0.6673, 0.6229]], "relaxed_in": "r²SCAN+rVV10", "starting_structure": "a calculated one from the Alexandria database"}, "values": {"conductivity_W_per_m_K": null}, "ground_state": {"method": "r²SCAN+rVV10", "program": "dft", "energy_above_hull_meV_per_atom": 36, "magnetic_order": "none"}, "notes_on_the_results": {"notes": ["The conductivity isn't settled, since in displacements as large as thermal motion's at 600 K the cubic forces are 37.7% of the harmonic ones, and we trust force constants of the lattice at rest only up to 30%. The fitted force constants give no imaginary phonon.", "Its phonons' widths are on average 27.4% of their frequencies, counting none as over 100%, where we trust this perturbation theory only up to 8%. Without four-phonon scattering, whose calculated rates are unsure once they are so high, the mean width would be 9.7%. The solution itself came to 0.33 W/(m K), as a mean over directions. That and the figures below may be far off, and count as no values. In our tests, crystals that were too anharmonic mostly came out at 0.4 to 0.9 times their measured conductivities, but CuI at 4 times. The force constants were fitted to the forces in 86 randomly displaced supercells, without the long-range forces of Born charges, for which the crystal's gap in r²SCAN+rVV10 is too narrow.", "By direction, the solution came to 0.34 W/(m K) along a, 0.32 along b and 0.33 along c.", "The heat capacity is 1.60 MJ/(m³ K). In displacements as large as classical thermal motion's, the cubic forces are 38% of the harmonic ones. The strongest bonds set that figure, which says little of a loosely held atom. Over all the modes, most of which carry little heat, the phonons' widths are on average 27.4% of their frequencies, and would be 9.7% without four-phonon scattering. Four-phonon collisions make 51% of the scattering of those that carry the heat.", "Half of the heat is carried by phonons below 37 cm⁻¹, and nine tenths below 207, in a spectrum that reaches 295 and whose widest gap runs from 109 to 188. Half is carried by free paths of over 1.6 nm, in modes that hold 1.1% of the heat capacity. Half is carried by phonons that are faster than 1.2 km/s, and half by those that live longer than 0.87 ps. These medians follow whichever modes still carry the heat, so more scattering can raise them.", "By frequency, in steps of 25 cm⁻¹ from zero, the shares of the heat are 44, 12, 21, 9, 3, 0, 0, 0, 3 and 3%, with 4% above 250. By branch, counted from the lowest at each wavevector, the first 6 carry 21, 19, 2, 1, 1 and 1%, and the other 42 together 57%.", "These are the 8 modes with the largest shares of the heat on this mesh of 441 wavevectors, each with its number of equivalent wavevectors, its frequency, speed and lifetime, and their joint share: branch 2 at q = (1/7, 0, 0), ×2, 8 cm⁻¹, 1.3 km/s, 29 ps, 3.7%; branch 1 at q = (1/7, 0, 1/9), ×4, 10 cm⁻¹, 1.2 km/s, 14 ps, 2.8%; branch 2 at q = (0, 1/7, 0), ×2, 9 cm⁻¹, 1.2 km/s, 20 ps, 2.8%; branch 1 at q = (0, 1/7, 0), ×2, 9 cm⁻¹, 1.2 km/s, 19 ps, 2.6%; branch 2 at q = (1/7, 0, 1/9), ×4, 12 cm⁻¹, 1.4 km/s, 9.5 ps, 2.4%; branch 1 at q = (1/7, 0, 0), ×2, 6 cm⁻¹, 1.2 km/s, 21 ps, 2.1%; branch 2 at q = (0, 0, 1/9), ×2, 6 cm⁻¹, 1.1 km/s, 26 ps, 2.0%; branch 1 at q = (1/7, 1/7, 0), ×4, 11 cm⁻¹, 1.2 km/s, 9.5 ps, 1.9%. The modes nearest Γ also stand for the longer waves that the mesh misses, so their shares, and those of the lowest frequencies, depend on the mesh. The four-phonon rates are sampled at random, so the lifetime and share of a mode that is scattered mostly that way can be far off.", "It would be 82% higher without four-phonon scattering, the same with one isotope of each element, and the same by relaxation times, which treat every collision as resisting the flow. Tunnelling between modes gives 66% of it, or 0.22 W/(m K), which is left out of the shares of the heat above. Our own correction for the longest sound waves, which phono3py's mesh samples poorly, gives 4% of the conductivity. In grains of 100 nm, whose walls scatter every phonon, it is 0.32 W/(m K), or 97% as much. That includes 0.22 W/(m K) of tunnelling, which was calculated again with the walls' scattering added to the modes' widths. Of the heat in those grains, tunnelling aside, half is carried below 43 cm⁻¹ and nine tenths below 213, and the lowest three branches carry 37%. With tunnelling, the conductivity within such a grain is 0.33 W/(m K) along a, 0.31 along b and 0.32 along c. Tunnelling isn't calculated again for the mean values without four-phonon scattering and with one isotope of each element, but is held at 0.22 W/(m K).", "By the fitted force constants, the lowest optical mode at Γ is 18 cm⁻¹, moving the atoms mostly along a, with 91% of its kinetic energy on Hg (85% on Hg2); and the lowest mode of the waves that double the cell, at q = (1/2, 0, 1/2), is 16 cm⁻¹, with 93% of its kinetic energy on Hg (53% on Hg2 and 40% on Hg1). Under 40 cm⁻¹ the fit can be off by tens of cm⁻¹, and can hide a weak instability. A mode can be low because its atoms are heavy, so these shares needn't show which atom is held most loosely.", "At 600 K its phonons are strongly damped. Heat then also shifts their frequencies, which is left out, and can change the value by a third or more.", "A separate calculation of its harmonic spectrum, by frozen waves, found no imaginary mode at its own wavevectors.", "The remaining notes are on the crystal's structure and ground state.", "In r²SCAN+rVV10, a gap as narrow as this crystal's is often half the real one, or less."]}, "run_times": {"this_property": ["Drawing of randomly displaced supercells: 3 s on 4 vCPUs (Intel Xeon).", "r²SCAN+rVV10 single point, 90 runs: from 22 s (48 atoms, 18 k-points) to 1.9 min (80 atoms, 36 k-points) on 16 vCPUs, summing to 71 min.", "phono3py and FourPhonon, phonon Boltzmann transport with three-phonon scattering and randomly sampled four-phonon processes, after a fit of force constants to given forces (16 atoms, 441 three-phonon q-points): 4.2 min on 16 vCPUs (AMD EPYC).", "Together these used 20 vCPU-hours."]}}